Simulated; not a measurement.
{"formula": "Ag6SnBi", "space_group": "P-6m2", "property": "Bader charges", "method": {"name": "r²SCAN, with Bader's analysis of the density", "program": "our DFT code", "known_error": "In our tests on over 100 crystals, our DFT code's and VASP's mean charges of an element differed by 0.01 e in the median, and by about 0.3 e at most, in perchlorates, where our DFT code's match a calculation with all the electrons."}, "notes": ["A Bader charge is not an oxidation state: in a salt it's usually smaller, and in an alloy it also counts how the atoms share the space.", "Our own script averages the atoms' charges, and gives any maximum of the density on a bond between two like atoms of a non-metal or metalloid to those atoms.", "Electrons between the atoms, as in an electride, count as an atom's unless the density has a maximum there.", "The values leave out spin–orbit coupling.", "The remaining notes are on the crystal's structure and ground state.", "r²SCAN puts grey tin, the reference for Sn, about 0.1 eV per atom too far below white tin, the metal (against the real difference in Mehl et al., arXiv:2010.07168). So a metal's formation energy can be about 0.1 eV too high for each Sn atom, as our fit to measured intermetallics also finds, with a wide scatter. That changes its energy above the hull only where elemental Sn is a competing phase."], "values": {"mean_charges_e": {"Ag": -0.05, "Sn": 0.2, "Bi": 0.12}, "mean_basin_volumes_Å3": {"Ag": 18.5, "Sn": 22.2, "Bi": 24.3}}, "structure": {"cell": {"a": 6.142, "c": 4.828}, "sites": [["Ag", "3j", 0.5101, 0.4899, 0], ["Ag", "3k", 0.8295, 0.1705, 0.5], ["Sn", "1a", 0, 0, 0], ["Bi", "1d", "1/3", "2/3", 0.5]], "relaxed_in": "r²SCAN", "starting_structure": "a calculated one from the Alexandria database"}, "ground_state": {"method": "r²SCAN", "program": "our DFT code", "energy_above_hull_meV_per_atom": 57, "magnetic_order": "none"}, "run_times": {"this_property": ["Our DFT code, r²SCAN single point with Bader charges (8 atoms, 640 k-points): 37 s on 4 vCPUs (Intel Xeon)."]}}